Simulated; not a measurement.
{"formula": "Ca2MnAlS5", "space_group": "Cmc2_1", "property": "altermagnetism and spin splitting", "method": {"name": "r²SCAN", "program": "dft", "known_error": "Its classing of a given order agreed with a second analysis for all 137 antiferromagnets in our tests, so it is as sure as the calculated order and structure."}, "notes": ["The remaining notes are on the crystal's structure and ground state.", "r²SCAN can choose the wrong magnetic order, or give one to a crystal that really has none."], "caution": "The crystal's structure or ground state is in some doubt; see the notes after the results.", "values": {"is_altermagnet": false, "largest_spin_moment_within_a_sphere_μB": 3.72, "best_other_order_less_best_altermagnet_meV_per_magnetic_atom": -52}, "structure": {"cell": {"a": 3.684, "b": 17.119, "c": 11.858}, "sites": [["Ca", "4a", 0, 0.1007, 0], ["Ca", "4a", 0, 0.1214, 0.3436], ["Mn", "4a", 0, 0.2263, 0.6122], ["Al", "4a", 0, 0.4294, 0.2044], ["S", "4a", 0, 0.055, 0.5959], ["S", "4a", 0, 0.2718, 0.9777], ["S", "4a", 0, 0.2989, 0.2413], ["S", "4a", 0, 0.3655, 0.6635], ["S", "4a", 0, 0.4883, 0.3698]], "relaxed_in": "r²SCAN", "starting_structure": "a calculated one from the Alexandria database"}, "ground_state": {"method": "r²SCAN", "program": "dft", "energy_above_hull_meV_per_atom": 69, "magnetic_order": "antiferromagnetic"}, "notes_on_the_results": {"notes": ["In the calculated order, spins are opposed in all of the Mn–Mn pairs at 3.68 Å. The real crystal's pattern can be another.", "It isn't an altermagnet, since a translation takes one spin's atoms to the other's, which makes the two spins' bands the same at every k-point. Of the orders that were searched, the best altermagnet lies 52 meV per Mn higher. That compares the best order of each sort on the structure and k-points of the search's rougher runs, and so leaves out what each gains by relaxing.", "The remaining notes are on the crystal's structure and ground state.", "Against the structure on which the magnetic orders were first compared, the lowest one's relaxation strains the crystal by up to 2.8% and shifts atoms by up to 0.14 Å.", "Calculated moments can open a gap as narrow as this crystal's in one that is really a metal, as r²SCAN's do in TaSe₂, though a real gap may also be wider."]}}